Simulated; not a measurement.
{"formula": "NaAgPtF6", "space_group": "P-31c", "property": "effective masses", "method": {"name": "r²SCAN without spin–orbit coupling or phonons, as the bare bands' conductivity masses, averaged over each edge's carriers at 300 K", "program": "The DFT code and BoltzTraP2 26.3.1"}, "notes": ["A carrier's mass is the harmonic mean over directions.", "The distance to the next band is the least at one k-point, among the states within 0.1 eV of the edge.", "Spin–orbit coupling splits a degenerate valence top, and can make the holes' density-of-states mass lighter.", "Coordinates of k are in the reciprocal axes of the conventional cell.", "The remaining notes are on the crystal's structure and ground state.", "r²SCAN puts Cu's and Ag's filled d levels too high, so such a compound's gap is typically 1 to 2 eV too narrow, and can close."], "caution": "Some of these results are doubtful; see the notes after them.", "structure": {"cell": {"a": 5.687, "c": 9.426}, "sites": [["Na", "2c", "1/3", "2/3", 0.25], ["Ag", "2b", 0, 0, 0], ["Pt", "2d", "2/3", "1/3", 0.25], ["F", "12i", 0.0449, 0.3818, 0.6358]], "relaxed_in": "r²SCAN", "starting_structure": "a calculated one from the Alexandria database"}, "values": {"electron_mass_mₑ": 3.1, "electron_masses_by_direction_mₑ": {"in the ab plane": 4.4, "along c": 1.9}, "electron_density_of_states_mass_mₑ": 5.4, "effective_density_of_conduction_states_at_300_K_per_cm3": 3.1e+20, "conduction_bottom_at": "near k = (0.67, −0.33, 0.31)", "distance_to_the_next_conduction_band_eV": 0.11, "hole_mass_mₑ": 3.5, "hole_masses_by_direction_mₑ": {"in the ab plane": 4.2, "along c": 2.6}, "hole_density_of_states_mass_mₑ": 9.1, "effective_density_of_valence_states_at_300_K_per_cm3": 6.9e+20, "valence_top_at": "Γ", "distance_to_the_next_valence_band_eV": 0.0}, "ground_state": {"method": "r²SCAN", "program": "dft", "energy_above_hull_meV_per_atom": 10, "magnetic_order": "none"}, "notes_on_the_results": {"notes": ["Two bands meet at the valence top, to within 5 meV.", "The gap of these bands, 2.10 eV, is well under HSE06's with spin–orbit coupling, 3.57, so their edges may be other states than the real ones, or have other shapes."], "on_the_method": {"known_error": "We have no test on bands as narrow as its electrons' and holes', whose masses depend strongly on the functional, and whose real carriers often hop as small polarons."}}, "run_times": {"this_property": ["r²SCAN single point with band energies, 2 runs (18 atoms, 48 k-points): 10 s (bands at 1 k-point) and 24 s (bands at 40 k-points) on 4 vCPUs (Intel Xeon).", "r²SCAN single point with band energies, 4 runs (18 atoms, 48 k-points): from 7 s (bands at 255 k-points) to 35 s (bands at 320 k-points) on 16 vCPUs, summing to 83 s.", "BoltzTraP2, band interpolation and Boltzmann transport (18 atoms, 8 bands, 510 irreducible k-points): 6 s on 4 vCPUs (AMD EPYC).", "Together these used 25 vCPU-minutes."]}}